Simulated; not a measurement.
{"formula": "Zr2ON2", "space_group": "P1", "property": "electric field gradients and quadrupole couplings", "method": {"name": "r²SCAN", "program": "dft", "known_error": "In our tests on 74 crystals, 83 quadrupole couplings of various elements lay typically 10% from the measured ones, and within 25% four times in five, though small ones can be far off."}, "notes": ["The gradients are for atoms at rest. Vzz is the tensor's principal value of largest size. A coupling is the size of eQVzz/h, for the isotope's tabulated quadrupole moment Q (Stone, IAEA, INDC(NDS)-0833, 2021). A site's number counts its element's sites in the structure's order.", "The remaining notes are on the crystal's structure and ground state.", "The gap in r²SCAN is typically 20 to 30% too narrow, by our tests."], "caution": "Some of these results are doubtful; see the notes after them.", "structure": {"cell": {"a": 8.772, "b": 8.777, "c": 8.796, "alpha": 109.43, "beta": 109.42, "gamma": 109.43}, "sites": [["Zr", "1a", 0, 0, 0], ["Zr", "1a", 0.0034, 0.5009, 0.4927], ["Zr", "1a", 0.0417, 0.7843, 0.3204], ["Zr", "1a", 0.2204, 0.7494, 0.0427], ["Zr", "1a", 0.2468, 0.0384, 0.7793], ["Zr", "1a", 0.255, 0.5306, 0.274], ["Zr", "1a", 0.2833, 0.3145, 0.5337], ["Zr", "1a", 0.4686, 0.2919, 0.2493], ["Zr", "1a", 0.5011, 0.0689, 0.5691], ["Zr", "1a", 0.5083, 0.5642, 0.0707], ["Zr", "1a", 0.5472, 0.7828, 0.8189], ["Zr", "1a", 0.7258, 0.2554, 0.0321], ["Zr", "1a", 0.7561, 0.5425, 0.7958], ["Zr", "1a", 0.7682, 0.0334, 0.2855], ["Zr", "1a", 0.7939, 0.8163, 0.5347], ["Zr", "1a", 0.9738, 0.2852, 0.7532], ["O", "1a", 0.2691, 0.9977, 0.0209], ["O", "1a", 0.2881, 0.5862, 0.5601], ["O", "1a", 0.4779, 0.9811, 0.7651], ["O", "1a", 0.4828, 0.814, 0.0487], ["O", "1a", 0.5336, 0.2929, 0.51], ["O", "1a", 0.7093, 0.0237, 0.5082], ["O", "1a", 0.7205, 0.2746, 0.3046], ["O", "1a", 0.9924, 0.5461, 0.7497], ["N", "1a", 0.0186, 0.7618, 0.5628], ["N", "1a", 0.0258, 0.2645, 0.5219], ["N", "1a", 0.0286, 0.0806, 0.7959], ["N", "1a", 0.2144, 0.2612, 0.255], ["N", "1a", 0.222, 0.4937, 0.0114], ["N", "1a", 0.2513, 0.0718, 0.5507], ["N", "1a", 0.3071, 0.8094, 0.3191], ["N", "1a", 0.4964, 0.303, 0.0142], ["N", "1a", 0.5145, 0.5245, 0.8152], ["N", "1a", 0.528, 0.5654, 0.3303], ["N", "1a", 0.7394, 0.7598, 0.7379], ["N", "1a", 0.7636, 0.3014, 0.8239], ["N", "1a", 0.7889, 0.7995, 0.2727], ["N", "1a", 0.7944, 0.0447, 0.0563], ["N", "1a", 0.9824, 0.4986, 0.2432], ["N", "1a", 0.984, 0.7709, 0.0531]], "relaxed_in": "r²SCAN", "starting_structure": "a calculated one from the Materials Project"}, "values": {"sites": {"Zr1": {"Vzz_1e21_V_per_m2": -7.03, "asymmetry": 0.39, "isotope": "91Zr", "quadrupole_coupling_size_MHz": 29.9, "highest_NQR_line_MHz": 8.73}, "Zr2": {"Vzz_1e21_V_per_m2": -11.7, "asymmetry": 0.74, "isotope": "91Zr", "quadrupole_coupling_size_MHz": 49.7, "highest_NQR_line_MHz": 13.7}, "Zr3": {"Vzz_1e21_V_per_m2": -6.89, "asymmetry": 0.64, "isotope": "91Zr", "quadrupole_coupling_size_MHz": 29.3, "highest_NQR_line_MHz": 8.23}, "Zr4": {"Vzz_1e21_V_per_m2": -10.1, "asymmetry": 0.54, "isotope": "91Zr", "quadrupole_coupling_size_MHz": 43.1, "highest_NQR_line_MHz": 12.3}, "Zr5": {"Vzz_1e21_V_per_m2": 12.5, "asymmetry": 0.31, "isotope": "91Zr", "quadrupole_coupling_size_MHz": 53.2, "highest_NQR_line_MHz": 15.7}, "Zr6": {"Vzz_1e21_V_per_m2": 12.3, "asymmetry": 0.28, "isotope": "91Zr", "quadrupole_coupling_size_MHz": 52.4, "highest_NQR_line_MHz": 15.5}, "Zr7": {"Vzz_1e21_V_per_m2": -4.64, "asymmetry": 0.1, "isotope": "91Zr", "quadrupole_coupling_size_MHz": 19.7, "highest_NQR_line_MHz": 5.91}, "Zr8": {"Vzz_1e21_V_per_m2": -9.84, "asymmetry": 0.54, "isotope": "91Zr", "quadrupole_coupling_size_MHz": 41.9, "highest_NQR_line_MHz": 12.0}, "Zr9": {"Vzz_1e21_V_per_m2": -11.9, "asymmetry": 0.71, "isotope": "91Zr", "quadrupole_coupling_size_MHz": 50.4, "highest_NQR_line_MHz": 14.0}, "Zr10": {"Vzz_1e21_V_per_m2": -7.16, "asymmetry": 0.59, "isotope": "91Zr", "quadrupole_coupling_size_MHz": 30.5, "highest_NQR_line_MHz": 8.63}, "Zr11": {"Vzz_1e21_V_per_m2": -9.21, "asymmetry": 0.6, "isotope": "91Zr", "quadrupole_coupling_size_MHz": 39.2, "highest_NQR_line_MHz": 11.1}, "Zr12": {"Vzz_1e21_V_per_m2": -4.5, "asymmetry": 0.21, "isotope": "91Zr", "quadrupole_coupling_size_MHz": 19.2, "highest_NQR_line_MHz": 5.69}, "Zr13": {"Vzz_1e21_V_per_m2": 13.0, "asymmetry": 0.2, "isotope": "91Zr", "quadrupole_coupling_size_MHz": 55.3, "highest_NQR_line_MHz": 16.5}, "Zr14": {"Vzz_1e21_V_per_m2": 13.5, "asymmetry": 0.03, "isotope": "91Zr", "quadrupole_coupling_size_MHz": 57.5, "highest_NQR_line_MHz": 17.3}, "Zr15": {"Vzz_1e21_V_per_m2": 9.13, "asymmetry": 0.87, "isotope": "91Zr", "quadrupole_coupling_size_MHz": 38.9, "highest_NQR_line_MHz": 10.5}, "Zr16": {"Vzz_1e21_V_per_m2": -4.62, "asymmetry": 0.27, "isotope": "91Zr", "quadrupole_coupling_size_MHz": 19.7, "highest_NQR_line_MHz": 5.82}, "O1": {"Vzz_1e21_V_per_m2": 1.48, "asymmetry": 0.95, "isotope": "17O", "quadrupole_coupling_size_MHz": 0.919, "highest_NQR_line_MHz": 0.245}, "O2": {"Vzz_1e21_V_per_m2": -1.71, "asymmetry": 0.9, "isotope": "17O", "quadrupole_coupling_size_MHz": 1.06, "highest_NQR_line_MHz": 0.284}, "O3": {"Vzz_1e21_V_per_m2": -1.77, "asymmetry": 0.9, "isotope": "17O", "quadrupole_coupling_size_MHz": 1.1, "highest_NQR_line_MHz": 0.294}, "O4": {"Vzz_1e21_V_per_m2": 1.84, "asymmetry": 0.67, "isotope": "17O", "quadrupole_coupling_size_MHz": 1.14, "highest_NQR_line_MHz": 0.318}, "O5": {"Vzz_1e21_V_per_m2": 1.61, "asymmetry": 0.89, "isotope": "17O", "quadrupole_coupling_size_MHz": 0.998, "highest_NQR_line_MHz": 0.269}, "O6": {"Vzz_1e21_V_per_m2": 2.39, "asymmetry": 0.61, "isotope": "17O", "quadrupole_coupling_size_MHz": 1.48, "highest_NQR_line_MHz": 0.417}, "O7": {"Vzz_1e21_V_per_m2": 1.71, "asymmetry": 0.91, "isotope": "17O", "quadrupole_coupling_size_MHz": 1.06, "highest_NQR_line_MHz": 0.284}, "O8": {"Vzz_1e21_V_per_m2": 2.3, "asymmetry": 0.87, "isotope": "17O", "quadrupole_coupling_size_MHz": 1.43, "highest_NQR_line_MHz": 0.385}, "N1": {"Vzz_1e21_V_per_m2": -1.48, "asymmetry": 0.78, "Vzz_axis": "at 28° to its shortest bond (to Zr)", "isotope": "14N", "quadrupole_coupling_size_MHz": 0.73, "highest_NQR_line_MHz": 0.689}, "N2": {"Vzz_1e21_V_per_m2": 1.22, "asymmetry": 0.5, "Vzz_axis": "at 67° to its shortest bond (to Zr)", "isotope": "14N", "quadrupole_coupling_size_MHz": 0.605, "highest_NQR_line_MHz": 0.529}, "N3": {"Vzz_1e21_V_per_m2": 1.33, "asymmetry": 0.71, "Vzz_axis": "at 64° to its shortest bond (to Zr)", "isotope": "14N", "quadrupole_coupling_size_MHz": 0.656, "highest_NQR_line_MHz": 0.608}, "N4": {"Vzz_1e21_V_per_m2": 1.2, "asymmetry": 0.25, "Vzz_axis": "at 26° to its shortest bond (to Zr)", "isotope": "14N", "quadrupole_coupling_size_MHz": 0.591, "highest_NQR_line_MHz": 0.481}, "N5": {"Vzz_1e21_V_per_m2": 1.55, "asymmetry": 0.25, "Vzz_axis": "at 62° to its shortest bond (to Zr)", "isotope": "14N", "quadrupole_coupling_size_MHz": 0.768, "highest_NQR_line_MHz": 0.624}, "N6": {"Vzz_1e21_V_per_m2": 1.5, "asymmetry": 0.32, "Vzz_axis": "at 68° to its shortest bond (to Zr)", "isotope": "14N", "quadrupole_coupling_size_MHz": 0.74, "highest_NQR_line_MHz": 0.615}, "N7": {"Vzz_1e21_V_per_m2": -1.31, "asymmetry": 0.67, "Vzz_axis": "at 53° to its shortest bond (to Zr)", "isotope": "14N", "quadrupole_coupling_size_MHz": 0.645, "highest_NQR_line_MHz": 0.592}, "N8": {"Vzz_1e21_V_per_m2": 1.17, "asymmetry": 0.58, "Vzz_axis": "at 78° to its shortest bond (to Zr)", "isotope": "14N", "quadrupole_coupling_size_MHz": 0.579, "highest_NQR_line_MHz": 0.519}, "N9": {"Vzz_1e21_V_per_m2": 1.29, "asymmetry": 0.21, "Vzz_axis": "at 64° to its shortest bond (to Zr)", "isotope": "14N", "quadrupole_coupling_size_MHz": 0.636, "highest_NQR_line_MHz": 0.51}, "N10": {"Vzz_1e21_V_per_m2": -1.08, "asymmetry": 0.58, "Vzz_axis": "at 53° to its shortest bond (to Zr)", "isotope": "14N", "quadrupole_coupling_size_MHz": 0.535, "highest_NQR_line_MHz": 0.478}, "N11": {"Vzz_1e21_V_per_m2": -1.13, "asymmetry": 0.97, "Vzz_axis": "at 50° to its shortest bond (to Zr)", "isotope": "14N", "quadrupole_coupling_size_MHz": 0.556, "highest_NQR_line_MHz": 0.552}, "N12": {"Vzz_1e21_V_per_m2": 1.35, "asymmetry": 0.16, "Vzz_axis": "at 79° to its shortest bond (to Zr)", "isotope": "14N", "quadrupole_coupling_size_MHz": 0.667, "highest_NQR_line_MHz": 0.526}, "N13": {"Vzz_1e21_V_per_m2": 1.26, "asymmetry": 0.97, "Vzz_axis": "at 69° to its shortest bond (to Zr)", "isotope": "14N", "quadrupole_coupling_size_MHz": 0.622, "highest_NQR_line_MHz": 0.617}, "N14": {"Vzz_1e21_V_per_m2": 1.18, "asymmetry": 0.69, "Vzz_axis": "at 60° to its shortest bond (to Zr)", "isotope": "14N", "quadrupole_coupling_size_MHz": 0.585, "highest_NQR_line_MHz": 0.539}, "N15": {"Vzz_1e21_V_per_m2": 1.58, "asymmetry": 0.34, "Vzz_axis": "at 78° to its shortest bond (to Zr)", "isotope": "14N", "quadrupole_coupling_size_MHz": 0.783, "highest_NQR_line_MHz": 0.654}, "N16": {"Vzz_1e21_V_per_m2": 1.5, "asymmetry": 0.72, "Vzz_axis": "at 67° to its shortest bond (to Zr)", "isotope": "14N", "quadrupole_coupling_size_MHz": 0.743, "highest_NQR_line_MHz": 0.691}}}, "ground_state": {"method": "r²SCAN", "program": "dft", "energy_above_hull_meV_per_atom": 0, "magnetic_order": "none"}, "notes_on_the_results": {"notes": ["By Löwdin's projections, N15's p orbital along the axis of Vzz holds 1.41 electrons, and the two across it 1.44 each on average; N16's p orbital along the axis of Vzz holds 1.40 electrons, and the two across it 1.44 each on average; N5's p orbital along the axis of Vzz holds 1.41 electrons, and the two across it 1.44 each on average. These counts move charge from anions to cations, so they compare only between sites with like neighbours, and to about 0.03 electron. In our tests an imbalance of under 0.2 electron followed the gradient poorly.", "Where the asymmetry is near 1, Vzz's sign and axis say little."]}, "run_times": {"this_property": ["r²SCAN single point with electric field gradients (40 atoms, 96 k-points): 67 s on 16 vCPUs (AMD EPYC).", "r²SCAN single point (40 atoms, 96 k-points): 83 s on 16 vCPUs (AMD EPYC).", "Together these used 40 vCPU-minutes."]}}